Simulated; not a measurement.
{"material": "YNi on F-terminated diamond(001)", "family": "contacts to diamond", "design": {"semiconductor": "diamond", "face": "(001)", "contact": "YNi", "termination": "F"}, "name": "YNi on F-terminated diamond(001)", "semiconductor": "diamond", "semiconductor_face": "(001)", "contact": "YNi", "contact_structure": "relaxed from COD 2106095", "contact_space_group": "Pnma", "spin": "none, so any magnetic order is left out", "terminating_element": "F", "segregated_element": null, "method": "Periodic cells of alternating semiconductor and contact, each with two interfaces and its own orientation of the contact, which takes the strain. The learned potential PET-MAD chose each cell's endings and arrangement. Our DFT code then relaxed all but the semiconductor's middle in r²SCAN (PAW, 480 eV). That build's own runs of the bulk crystals set its energies and levels against tables of the crystals' lattices, energies of formation and HSE06 band edges. Those tables and the comparison with measurements were made beforehand, with older builds of our DFT code. A barrier joins r²SCAN's Fermi level to the bulk's HSE06 band edges through the electrostatic potential in that middle, with spin–orbit coupling in the valence edge. It and the interface energy are means of the cell's two interfaces. The interface energy is against the bulk semiconductor and the strained contact, whose strain energy is the learned potential's, at the chemical potentials given, which are in the middle of any range that is left free, and against the pure element for any added atoms. That with no reservoir has each cell at the potentials that favour it least, of those that the two crystals allow. A relaxation has settled once its forces are under 0.12 eV/Å and the next step promises under 0.03 eV, or once they are under 0.35 eV/Å and two steps have gained under 0.03 eV.", "check_against_measurements": {"summary": "This method failed its comparison with measurements on such contacts. Against published hole barriers of 38 contacts on bare or terminated diamond, it was 0.62 eV off (root mean square), and 0.31 eV too high on average. The difference between two contacts or terminations was 0.66 eV off, which ties with the 0.67 eV of predicting none. Compounds and interface energies are unchecked. That comparison came before terminated faces were made to keep their order, and a rerun of most of those cases was no better. The calculated gap is 5.30 eV, against a measured 5.47 (as quoted by Baumann and Nemanich, Journal of Applied Physics 83, 2072, 1998). So these values are this method's, and aren't known to be a real contact's.", "properties": {}}, "notes": ["with one cell, the barrier is that of the arrangement found, and another search could give a different one", "the interface energy includes the added atoms' binding, against their own gas or crystal, so it can be negative", "every interface is clean and at 0 K; the search lets the outer 3 to 4 Å of each crystal mix, which for a reactive metal can take up most or all of the contact, as that may be only 11 Å thick", "the search is short and can miss the lowest arrangement, and the barriers have no image lowering or band bending", "the k-mesh is shifted to leave out the zone's centre, so states at a band's very edge aren't sampled; a negative barrier means that the Fermi level lies in the band, and its size is rough", "VASP supplied the band edges' small steps from the k-mesh to the true extrema, and the spin–orbit shift", "each face has one terminating atom for each of its outer atoms, and the search favoured arrangements that keep that layer on it under the contact"], "caution": "Some of these results are doubtful; see the notes after them.", "electron_barrier_eV": 2.13, "hole_barrier_eV": 3.16, "hse06_band_gap_eV": 5.3, "interface_energy_J_per_m2": -5.48, "interface_energy_with_no_reservoir_J_per_m2": -5.23, "values_are": "means over the cells", "cells_without_a_result": 0, "barrier_standard_error_eV": 0.23, "barrier_standard_error_is": "from the 0.23 eV by which such a contact's cells usually scatter", "chemical_potentials_against_the_elements_eV": {"C": 0.0, "Y": -0.39, "Ni": -0.39}, "cells": [{"contact_face": "(011)", "contact_strains_percent": [4.2, -1.0], "area_angstrom2": 50.7, "formula": "C152F16Ni16Y20", "electron_barrier_eV": 2.13, "hole_barrier_eV": 3.16, "interface_energy_J_per_m2": -5.48, "k_mesh": [4, 4, 1], "largest_force_eV_per_angstrom": 0.245, "relaxation_settled": true, "thickest_mixed_layer_angstrom": 0.0, "contact_atoms": 36, "contact_atoms_over_3.6_angstrom_from_the_semiconductors": 34, "structure_from_the_learned_potential": {"lattice_angstrom": [[5.035, 5.035, 0.0], [-5.035, 5.035, 0.0], [-2.587, -0.105, 35.703]], "species": ["Y", "Y", "Ni", "Ni", "Ni", "Ni", "Y", "Y", "Y", "Y", "F", "F", "F", "F", "F", "F", "F", "F", "C", "C", "C", "C", "C", "C", "C", "C", "C", "C", "C", "C", "C", "C", "C", "C", "C", "C", "C", "C", "C", "C", "C", "C", "C", "C", "C", "C", "C", "C", "C", "C", "C", "C", "C", "C", "C", "C", "C", "C", "C", "C", "C", "C", "C", "C", "C", "C", "C", "C", "C", "C", "C", "C", "C", "C", "C", "C", "C", "C", "C", "C", "C", "C", "C", "C", "C", "C", "C", "C", "C", "C", "C", "C", "C", "C", "C", "C", "C", "C", "C", "C", "C", "C", "C", "C", "C", "C", "C", "C", "C", "C", "C", "C", "C", "C", "C", "C", "C", "C", "C", "C", "C", "C", "C", "C", "C", "C", "C", "C", "C", "C", "C", "C", "C", "C", "C", "C", "C", "C", "C", "C", "C", "C", "C", "C", "C", "C", "C", "C", "C", "C", "C", "C", "C", "C", "C", "C", "C", "C", "C", "C", "C", "C", "C", "C", "C", "C", "C", "C", "C", "C", "F", "F", "F", "F", "F", "F", "F", "F", "Y", "Y", "Y", "Y", "Ni", "Ni", "Ni", "Ni", "Y", "Y", "Y", "Y", "Ni", "Ni", "Ni", "Ni", "Y", "Y", "Y", "Y", "Ni", "Ni", "Ni", "Ni", "Y", "Y"], "cartesian_positions_angstrom": [[-2.039, 4.909, -14.262], [1.188, 6.716, -14.262], [-1.154, 2.055, -13.303], [-1.652, 7.584, -13.295], [0.484, 8.953, -12.642], [0.195, 4.197, -12.636], [2.883, 4.727, -11.8], [1.012, 1.56, -11.765], [-2.257, 3.384, -11.281], [-0.31, 6.498, -11.255], [1.283, 2.515, -9.231], [1.256, 5.067, -9.228], [-1.237, 5.05, -9.235], [3.786, 5.032, -9.23], [-3.749, 5.051, -9.24], [1.252, 7.564, -9.228], [-1.224, 2.526, -9.216], [-1.255, 7.576, -9.216], [1.266, 2.064, -7.911], [1.262, 5.491, -7.901], [3.779, 5.484, -7.913], [-3.769, 5.49, -7.916], [-1.255, 2.062, -7.894], [-1.259, 7.102, -7.893], [-1.259, 5.491, -7.894], [1.264, 7.102, -7.894], [-2.517, 7.485, -7.132], [-2.515, 5.106, -7.133], [0.008, 0.065, -7.145], [0.007, 2.448, -7.137], [0.002, 5.108, -7.134], [2.52, 7.489, -7.136], [0.004, 7.487, -7.134], [2.524, 5.106, -7.138], [0.005, 3.778, -6.317], [-2.516, 3.779, -6.309], [2.517, 3.779, -6.312], [0.003, 8.813, -6.312], [-2.516, 6.294, -6.144], [0.005, 1.255, -6.154], [0.004, 6.297, -6.145], [2.524, 6.296, -6.148], [-1.256, 3.777, -5.387], [-3.775, 3.78, -5.384], [1.258, 3.777, -5.386], [3.779, 3.779, -5.384], [-3.775, 6.294, -5.29], [-1.252, 1.263, -5.291], [-1.254, 6.296, -5.29], [1.265, 6.296, -5.29], [-1.26, 2.53, -4.447], [-1.26, 7.562, -4.449], [-1.259, 5.028, -4.45], [1.258, 2.527, -4.448], [3.778, 5.031, -4.449], [1.261, 5.027, -4.448], [-3.777, 5.028, -4.444], [1.258, 7.565, -4.447], [0.0, 0.0, -3.561], [0.0, 2.518, -3.561], [-2.518, 2.518, -3.561], [-2.518, 5.036, -3.561], [2.518, 2.518, -3.561], [2.518, 5.036, -3.561], [0.0, 5.036, -3.561], [0.0, 7.553, -3.561], [0.0, 1.259, -2.67], [0.0, 3.777, -2.67], [-2.518, 3.777, -2.67], [-2.518, 6.294, -2.67], [2.518, 3.777, -2.67], [2.518, 6.294, -2.67], [0.0, 6.294, -2.67], [0.0, 8.812, -2.67], [-3.777, 3.777, -1.78], [1.259, 1.259, -1.78], [-1.259, 1.259, -1.78], [-1.259, 3.777, -1.78], [-1.259, 6.294, -1.78], [3.777, 3.777, -1.78], [1.259, 3.777, -1.78], [1.259, 6.294, -1.78], [-3.777, 5.036, -0.89], [1.259, 2.518, -0.89], [-1.259, 2.518, -0.89], [-1.259, 5.036, -0.89], [-1.259, 7.553, -0.89], [3.777, 5.036, -0.89], [1.259, 5.036, -0.89], [1.259, 7.553, -0.89], [-2.518, 2.518, 0.0], [-2.518, 5.036, 0.0], [0.0, 0.0, 0.0], [0.0, 2.518, 0.0], [0.0, 5.036, 0.0], [0.0, 7.553, 0.0], [2.518, 2.518, 0.0], [2.518, 5.036, 0.0], [-2.518, 3.777, 0.89], [-2.518, 6.294, 0.89], [0.0, 1.259, 0.89], [0.0, 3.777, 0.89], [0.0, 6.294, 0.89], [0.0, 8.812, 0.89], [2.518, 3.777, 0.89], [2.518, 6.294, 0.89], [-1.259, 1.259, 1.78], [-1.259, 3.777, 1.78], [-3.777, 3.777, 1.78], [1.259, 1.259, 1.78], [1.259, 3.777, 1.78], [1.259, 6.294, 1.78], [-1.259, 6.294, 1.78], [3.777, 3.777, 1.78], [-1.259, 2.518, 2.67], [-1.259, 5.036, 2.67], [-3.777, 5.036, 2.67], [1.259, 2.518, 2.67], [1.259, 5.036, 2.67], [1.259, 7.553, 2.67], [-1.259, 7.553, 2.67], [3.777, 5.036, 2.67], [0.0, 0.0, 3.561], [0.0, 2.518, 3.561], [-2.518, 2.518, 3.561], [-2.518, 5.036, 3.561], [2.518, 2.518, 3.561], [2.518, 5.036, 3.561], [0.0, 5.036, 3.561], [0.0, 7.553, 3.561], [-2.524, 3.779, 4.446], [2.504, 6.293, 4.449], [0.003, 3.775, 4.446], [0.004, 6.297, 4.444], [0.012, 1.259, 4.449], [-2.53, 6.294, 4.445], [0.006, 8.812, 4.45], [2.505, 3.776, 4.45], [3.775, 6.299, 5.285], [-1.261, 6.3, 5.29], [-1.261, 8.818, 5.291], [-1.261, 3.783, 5.29], [-3.774, 6.296, 5.385], [1.252, 3.775, 5.383], [-3.776, 3.78, 5.385], [1.252, 6.293, 5.382], [-1.262, 5.042, 6.15], [-1.261, 7.561, 6.15], [3.773, 5.042, 6.145], [-1.26, 2.522, 6.14], [1.257, 2.515, 6.314], [1.257, 5.035, 6.309], [1.248, 7.553, 6.311], [-3.78, 5.041, 6.313], [-2.453, 2.518, 7.126], [-0.073, 2.524, 7.133], [2.58, 5.036, 7.134], [-0.07, 5.039, 7.139], [-2.451, 7.551, 7.137], [4.961, 5.032, 7.137], [-2.454, 5.044, 7.138], [-0.076, 7.55, 7.143], [2.971, 3.777, 7.89], [-0.464, 3.779, 7.891], [2.966, 6.294, 7.89], [-2.073, 3.78, 7.891], [-0.457, 1.262, 7.899], [-2.068, 6.296, 7.917], [-0.458, 6.292, 7.918], [-0.455, 8.813, 7.912], [2.525, 3.753, 9.216], [-2.539, 3.786, 9.217], [2.502, 6.31, 9.225], [-0.022, 1.266, 9.225], [-0.016, 3.778, 9.226], [-0.018, 8.813, 9.234], [-0.013, 6.286, 9.239], [-2.506, 6.296, 9.239], [-1.449, 2.818, 11.25], [1.655, 4.767, 11.278], [-1.555, 6.538, 11.761], [0.321, 9.691, 11.788], [0.855, 2.319, 12.63], [1.132, 7.072, 12.635], [-2.534, 4.164, 13.29], [3.0, 3.667, 13.293], [0.149, 4.555, 14.26], [3.378, 6.36, 14.258], [0.165, 8.189, 14.981], [-3.051, 6.369, 14.974], [-2.163, 3.73, 15.776], [2.556, 4.044, 15.777], [-0.485, 0.34, 16.655], [-0.83, 5.72, 16.657], [1.923, 6.284, 17.495], [0.078, 3.092, 17.495], [-3.164, 4.88, 18.204], [-1.322, 8.075, 18.204], [-0.413, 5.448, 19.042], [-0.755, 0.756, 19.042], [1.239, 2.086, 19.918], [0.922, 7.439, 19.92], [-1.404, 2.973, 20.726], [1.809, 4.792, 20.716]]}, "structure_relaxed_in_r2scan": {"lattice_angstrom": [[5.035, 5.035, 0.0], [-5.035, 5.035, 0.0], [-2.744, -0.63, 36.083]], "species": ["Y", "Y", "Ni", "Ni", "Ni", "Ni", "Y", "Y", "Y", "Y", "F", "F", "F", "F", "F", "F", "F", "F", "C", "C", "C", "C", "C", "C", "C", "C", "C", "C", "C", "C", "C", "C", "C", "C", "C", "C", "C", "C", "C", "C", "C", "C", "C", "C", "C", "C", "C", "C", "C", "C", "C", "C", "C", "C", "C", "C", "C", "C", "C", "C", "C", "C", "C", "C", "C", "C", "C", "C", "C", "C", "C", "C", "C", "C", "C", "C", "C", "C", "C", "C", "C", "C", "C", "C", "C", "C", "C", "C", "C", "C", "C", "C", "C", "C", "C", "C", "C", "C", "C", "C", "C", "C", "C", "C", "C", "C", "C", "C", "C", "C", "C", "C", "C", "C", "C", "C", "C", "C", "C", "C", "C", "C", "C", "C", "C", "C", "C", "C", "C", "C", "C", "C", "C", "C", "C", "C", "C", "C", "C", "C", "C", "C", "C", "C", "C", "C", "C", "C", "C", "C", "C", "C", "C", "C", "C", "C", "C", "C", "C", "C", "C", "C", "C", "C", "C", "C", "C", "C", "C", "C", "F", "F", "F", "F", "F", "F", "F", "F", "Y", "Y", "Y", "Y", "Ni", "Ni", "Ni", "Ni", "Y", "Y", "Y", "Y", "Ni", "Ni", "Ni", "Ni", "Y", "Y", "Y", "Y", "Ni", "Ni", "Ni", "Ni", "Y", "Y"], "cartesian_positions_angstrom": [[-2.174, 5.415, -14.332], [1.042, 7.198, -14.143], [-1.303, 2.814, -13.366], [-1.491, 8.21, -13.629], [0.409, 9.474, -12.751], [0.049, 4.809, -12.686], [2.796, 5.223, -11.949], [0.889, 2.212, -11.916], [-2.404, 3.878, -11.1], [-0.696, 6.997, -10.494], [1.188, 2.497, -9.207], [1.238, 5.095, -9.231], [-2.556, 6.028, -10.912], [3.781, 5.037, -9.212], [-3.823, 4.956, -9.173], [1.248, 7.551, -9.25], [-1.285, 2.532, -9.223], [-2.379, 8.438, -10.793], [1.257, 2.053, -7.91], [1.25, 5.494, -7.905], [3.777, 5.488, -7.91], [-3.774, 5.476, -7.89], [-1.264, 2.066, -7.898], [-1.24, 7.126, -8.034], [-1.252, 5.469, -8.049], [1.253, 7.095, -7.861], [-2.487, 7.468, -7.166], [-2.488, 5.124, -7.156], [-0.0, 0.073, -7.115], [-0.0, 2.442, -7.124], [-0.03, 5.123, -7.153], [2.516, 7.487, -7.122], [-0.022, 7.471, -7.135], [2.516, 5.107, -7.132], [-0.003, 3.785, -6.324], [-2.512, 3.791, -6.318], [2.519, 3.767, -6.328], [-0.004, 8.806, -6.311], [-2.514, 6.297, -6.163], [-0.007, 1.259, -6.134], [-0.001, 6.291, -6.149], [2.518, 6.29, -6.136], [-1.258, 3.784, -5.392], [-3.776, 3.78, -5.39], [1.259, 3.775, -5.396], [3.774, 3.768, -5.39], [-3.773, 6.296, -5.298], [-1.261, 1.259, -5.283], [-1.261, 6.295, -5.304], [1.255, 6.292, -5.291], [-1.259, 2.532, -4.448], [-1.26, 7.556, -4.451], [-1.259, 5.032, -4.452], [1.259, 2.525, -4.452], [3.775, 5.022, -4.449], [1.26, 5.026, -4.451], [-3.776, 5.03, -4.451], [1.26, 7.562, -4.449], [0.0, 0.0, -3.561], [0.0, 2.518, -3.561], [-2.518, 2.518, -3.561], [-2.518, 5.036, -3.561], [2.518, 2.518, -3.561], [2.518, 5.036, -3.561], [0.0, 5.036, -3.561], [0.0, 7.553, -3.561], [0.0, 1.259, -2.67], [0.0, 3.777, -2.67], [-2.518, 3.777, -2.67], [-2.518, 6.294, -2.67], [2.518, 3.777, -2.67], [2.518, 6.294, -2.67], [0.0, 6.294, -2.67], [0.0, 8.812, -2.67], [-3.777, 3.777, -1.78], [1.259, 1.259, -1.78], [-1.259, 1.259, -1.78], [-1.259, 3.777, -1.78], [-1.259, 6.294, -1.78], [3.777, 3.777, -1.78], [1.259, 3.777, -1.78], [1.259, 6.294, -1.78], [-3.777, 5.036, -0.89], [1.259, 2.518, -0.89], [-1.259, 2.518, -0.89], [-1.259, 5.036, -0.89], [-1.259, 7.553, -0.89], [3.777, 5.036, -0.89], [1.259, 5.036, -0.89], [1.259, 7.553, -0.89], [-2.518, 2.518, 0.0], [-2.518, 5.036, 0.0], [0.0, 0.0, 0.0], [0.0, 2.518, 0.0], [0.0, 5.036, 0.0], [0.0, 7.553, 0.0], [2.518, 2.518, 0.0], [2.518, 5.036, 0.0], [-2.518, 3.777, 0.89], [-2.518, 6.294, 0.89], [0.0, 1.259, 0.89], [0.0, 3.777, 0.89], [0.0, 6.294, 0.89], [0.0, 8.812, 0.89], [2.518, 3.777, 0.89], [2.518, 6.294, 0.89], [-1.259, 1.259, 1.78], [-1.259, 3.777, 1.78], [-3.777, 3.777, 1.78], [1.259, 1.259, 1.78], [1.259, 3.777, 1.78], [1.259, 6.294, 1.78], [-1.259, 6.294, 1.78], [3.777, 3.777, 1.78], [-1.259, 2.518, 2.67], [-1.259, 5.036, 2.67], [-3.777, 5.036, 2.67], [1.259, 2.518, 2.67], [1.259, 5.036, 2.67], [1.259, 7.553, 2.67], [-1.259, 7.553, 2.67], [3.777, 5.036, 2.67], [0.0, 0.0, 3.561], [0.0, 2.518, 3.561], [-2.518, 2.518, 3.561], [-2.518, 5.036, 3.561], [2.518, 2.518, 3.561], [2.518, 5.036, 3.561], [0.0, 5.036, 3.561], [0.0, 7.553, 3.561], [-2.526, 3.778, 4.451], [2.508, 6.292, 4.449], [0.004, 3.777, 4.451], [0.009, 6.295, 4.45], [0.008, 1.256, 4.449], [-2.525, 6.295, 4.451], [0.013, 8.814, 4.449], [2.508, 3.777, 4.45], [3.777, 6.295, 5.288], [-1.259, 6.293, 5.294], [-1.257, 8.813, 5.29], [-1.262, 3.779, 5.299], [-3.776, 6.297, 5.392], [1.254, 3.772, 5.39], [-3.773, 3.782, 5.393], [1.256, 6.29, 5.393], [-1.261, 5.036, 6.153], [-1.259, 7.558, 6.141], [3.779, 5.036, 6.142], [-1.258, 2.516, 6.14], [1.252, 2.519, 6.324], [1.246, 5.025, 6.321], [1.265, 7.556, 6.31], [-3.766, 5.039, 6.325], [-2.435, 2.537, 7.127], [-0.09, 2.54, 7.139], [2.585, 5.034, 7.131], [-0.091, 5.009, 7.149], [-2.442, 7.551, 7.134], [4.966, 5.034, 7.136], [-2.43, 5.013, 7.154], [-0.072, 7.559, 7.12], [2.965, 3.78, 7.919], [-0.443, 3.766, 8.018], [2.975, 6.301, 7.871], [-2.09, 3.763, 7.996], [-0.455, 1.268, 7.898], [-2.058, 6.292, 7.924], [-0.444, 6.296, 7.895], [-0.445, 8.814, 7.93], [2.487, 3.802, 9.226], [-2.949, 4.773, 10.965], [2.537, 6.346, 9.253], [-0.044, 1.318, 9.239], [-0.462, 4.984, 11.1], [0.028, 8.828, 9.223], [0.043, 6.327, 9.176], [-2.497, 6.322, 9.223], [-1.458, 3.274, 10.271], [1.683, 5.078, 11.599], [-1.756, 6.568, 12.178], [0.304, 9.713, 12.226], [0.779, 2.451, 12.996], [0.913, 7.127, 13.181], [-2.783, 4.057, 13.987], [2.707, 3.796, 13.687], [0.075, 4.74, 14.685], [3.348, 6.55, 14.449], [-0.034, 8.26, 15.424], [-3.226, 6.435, 15.373], [-2.285, 3.781, 16.241], [2.448, 4.194, 16.084], [-0.691, 0.416, 16.972], [-0.99, 5.795, 17.057], [1.772, 6.387, 17.802], [-0.056, 3.18, 17.84], [-3.351, 4.92, 18.575], [-1.537, 8.132, 18.603], [-0.583, 5.544, 19.434], [-0.933, 0.813, 19.359], [1.065, 2.113, 20.181], [0.661, 7.447, 20.319], [-1.589, 3.044, 21.017], [1.629, 4.881, 21.028]]}}], "notes_on_the_results": {"notes": ["in cell 1 some or most of the terminating atoms have left the carbon, so the face is no longer as it's named", "in the cell the relaxation counts as settled only because its last two steps gained under 0.03 eV, so its energy could fall further", "the search could add or remove atoms at the chemical potentials given, as if from a reservoir, and the interface energy includes what that gained; had the two crystals been their only source, with pure elements left over, the same cells would give −5.23 J/m², or less if those elements reacted in turn"]}, "run_times": ["structure search with the learned potential PET-MAD (204 atoms): 1,571 s on 16 vCPUs (AMD EPYC).", "r²SCAN relaxation in our DFT code (204 atoms): 438 s on 16 vCPUs (AMD EPYC).", "r²SCAN relaxation of a contact's cell in our DFT code, 3 runs (204 atoms): 287 to 520 s each on 16 vCPUs (AMD EPYC).", "r²SCAN single point of a contact's cell in our DFT code (204 atoms): 141 s on 16 vCPUs (AMD EPYC).", "r²SCAN single point of the bulk semiconductor in our DFT code (2 atoms): 3 s on 16 vCPUs (AMD EPYC).", "r²SCAN single points of the bulk references in our DFT code, 5 runs (1 to 8 atoms): 3 to 8 s each on 8 vCPUs (AMD EPYC, Intel Xeon)."]}